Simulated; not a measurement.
{"formula": "Rh2MnGe", "space_group": "I4/mmm", "property": "relaxed structure and ground state", "method": {"name": "PBE", "program": "dft", "in_general": "The crystal is relaxed with density functional theory in a plane-wave PAW code, using PBE, a GGA functional, with spin. DFT starts from a learned potential's guess (PET-MAD or PET-OMat) where that lies near the starting structure, and from the starting structure too where the guess goes far. A few collinear magnetic orders are tried wherever a moment survives, and the relaxation keeps the starting symmetry unless such an order lowers it. All this is at 0 K, for perfectly ordered crystals, without zero-point energy, spin–orbit coupling, a Hubbard U or long-range dispersion forces."}, "values": {"volume_Å3_per_atom": 13.94, "density_g_per_cm3": 9.93, "formation_energy_eV_per_atom": -0.428, "band_gap_eV": 0.0, "magnetic_order": "antiferromagnetic", "net_spin_moment_μB_per_formula_unit": 0.0, "largest_atomic_spin_moment_μB": 3.56}, "structure": {"cell": {"a": 4.057, "c": 6.773}, "sites": [["Rh", "4d", 0, 0.5, 0.25], ["Mn", "2a", 0, 0, 0], ["Ge", "2b", 0, 0, 0.5]], "relaxed_in": "PBE", "starting_structure": "a calculated one from the Materials Project", "before_relaxation": {"space_group": "Fm-3m", "cell": {"a": 6.041}, "sites": [["Rh", "8c", 0.25, 0.25, 0.25], ["Mn", "4a", 0, 0, 0], ["Ge", "4b", 0.5, 0.5, 0.5]]}}, "notes_on_the_results": {"notes": ["Relaxed Rh₂MnGe: space group I4/mmm, 4 atoms in the primitive cell, 13.94 Å³ per atom, 9.93 g/cm³", "The crystal began in space group Fm-3m with 4 atoms in the primitive cell, and lost some of that symmetry.", "Neighbours: Rh has 4 Mn at 2.64 Å, 4 Ge at 2.64 Å and 4 Rh at 2.87 Å [cuboctahedron]. Mn has 8 Rh at 2.64 Å and 4 Ge at 2.87 Å [cuboctahedron]. Ge has 8 Rh at 2.64 Å and 4 Mn at 2.87 Å [cuboctahedron].", "Formation energy: −0.428 eV per atom, from fcc Rh (space group Fm-3m), α-Mn (space group I-43m, taken as ferrimagnetic, unlike the real metal) and Ge (space group Fd-3m).", "Magnetism: antiferromagnetic, with no net moment. Spins are parallel out to 4.06 Å, and opposed in all of the Mn–Mn pairs at 4.44 Å and in none at 5.74 Å. The spins form alternating (001) layers, 3.4 Å apart. In the usual cubic axes of the undistorted crystal, they are (100) layers. The moments within atomic spheres, whose radii are about 0.4 of each atom's shortest bond and so grow with it, are Mn ±3.56, Ge ±0.05 μB.", "This is the lowest state found from six collinear starts. On the structure relaxed from parallel spins, rougher runs with fewer k-points give the states these energies in meV per Mn, by the share of Mn–Mn pairs that are opposed: parallel, 0; 1/4 at 4.30 Å and half at 6.07 Å, +41; 2/3 at 4.30 Å and 1/3 at 6.07 Å, +57; this order (2/3 at 4.30 Å and none at 6.07 Å), +70. With each relaxed and with the full k-points, this state lies 65 meV per Mn below parallel spins. The list leaves out further states, from +72 up.", "This order ends lower than in the list, after a relaxation that strains the crystal by up to 10.9%.", "A start with parallel spins that is relaxed from this order's structure ends 47 meV per Mn above it. So the larger difference holds a change of structure, and isn't counted as a coupling of the spins.", "Band gap (PBE): none, so it is a metal. Its electrons could fill whole bands, but these overlap the next by at least 0.98 eV. The density of states at the Fermi level, averaged over about 0.1 eV, is 0.25 per eV per atom."]}, "run_times": {"this_calculation": ["PBE single point, 10 runs (spin-polarised): from 6 s (4 atoms, 6×6×6 k-mesh) to 32 s (8 atoms, 720 k-points) on 4 vCPUs (Intel Xeon), summing to 2.5 min.", "PBE relaxation, 5 runs (spin-polarised): from 12 s (4 atoms, 9×9×9 k-mesh, 5 steps) to 42 s (8 atoms, 360 k-points, 8 steps) on 4 vCPUs (Intel Xeon), summing to 2.3 min.", "PBE relaxation, 2 runs (8 atoms, spin-polarised): 7 s (810 k-points, 5 steps) and 8 s (720 k-points, 4 steps) on 16 vCPUs (AMD EPYC).", "PBE single point (4 atoms, 8×8×8 k-mesh, spin-polarised, light settings): 6 s on 4 vCPUs (Intel Xeon).", "PBE single point with band energies (8 atoms, 720 k-points, bands at 193 k-points, spin-polarised): 10 s on 16 vCPUs (AMD EPYC).", "Together these used 26 vCPU-minutes."]}}